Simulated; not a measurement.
{"step": "Cu(dmap)2* → Cu(CH3N(CH2)CH2CH(CH3)O)(dmap)* + H*", "abbreviations": {"dmap": "1-dimethylamino-2-propoxide, C5H12NO"}, "face": "θ-CuAl₂(101)", "about": "Part of a network of reactions for the thermal atomic layer deposition of CuAl2 on itself. The slab was cut from the crystal at rev-vdW-DF2's lattice (a = 6.044, c = 4.870 Å), and is 6.3 Å thick, with its lowest 42% of atoms held and Al and Cu outermost. In rev-vdW-DF2 its surface energy is 20% above that of the lowest face that was tried, (001), at chemical potentials midway between those of the film's equilibria with its two neighbouring solids. In rev-vdW-DF2's tests of this slab with Cl, CO and an adatom, a finer k-mesh than the energies' moved an energy of adsorption by up to 0.03 eV (2.5%), a wider cell (where the site was the same) by 0.01 eV (1.1%), and more held layers by 0.11 eV (10.4%), where the percentages are of those energies' mean size. By rev-vdW-DF2's static energies this ending would take up more Al even at the film's Al-poor limit, so a lone fragment here binds to a face that would probably be partly covered. The film is taken to be this form of the crystal, though it may grow in another, or be amorphous.", "method": "Plane-wave PAW DFT in our DFT code. rev-vdW-DF2 made the structures and vibrations, from starts that learned potentials proposed, and r²SCAN+rVV10, optB88-vdW and RPBE are single points on those structures. optB88-vdW is close kin to rev-vdW-DF2, so their agreement shows little, and RPBE has no dispersion, so it binds large fragments too weakly. A star marks what is adsorbed. Each fragment is alone in its cell on a clean face, where a film that grows is crowded and rough. Energies are electronic, with no zero-point energy unless they say so. The slab is Al64Cu32, with its lowest 40 atoms held, in a cell of 1.88 nm² by 25 Å, with a dipole correction. Its k-mesh is 2×2 shifted for structures and 2×2 shifted for energies, which are extrapolated from a Gaussian smearing of 0.2 eV. Each energy had a search for lower electronic states. rev-vdW-DF2's also tested for a magnet, and the other methods have spin only where it found one. Wavenumbers are with the slab held still, so by the reduced mass the stretch of a bond to one of its atoms is too low, by up to about half where that atom is much the lighter. Reactants and products are each at their lowest found, and apart, from runs that aren't among those timed here. For a metal complex that any cycle doses, a whole silane, H2, O2, O3 and N2O, that is only among the forms in which it lands from the gas. Free molecules and solids were relaxed in rev-vdW-DF2 too, in cells and meshes of their own, and each method has one cutoff for them and the slab. Atoms count as bonded within 1.22 times the sum of their covalent radii plus 0.1 Å, and hollows of different stacking aren't told apart.", "search": "The learned potential PET-MAD began 18 scans and 40 guesses with the bonds half made, and refined the lowest, which it also tried at 24 other places. Another learned potential climbed from 32 copies of the lowest tops. DFT tried 2 of the lowest paths, and a lower one may exist. Moves between sites and conformers are taken to be faster than the step. One calculator jumped between all these structures, which is the likely cause of any warning on its trajectory's energy.", "known_errors": ["Against 15 barriers of small molecules on Ru, Rh, Ir and NiAl, derived from measurements (three are those of functionals that match molecular beams, one of them RPBE), the mean absolute error was 0.41 eV (46% of the mean size) in rev-vdW-DF2, 0.50 (55%) in r²SCAN+rVV10, 0.35 (39%) in optB88-vdW and 0.16 (18%) in RPBE. On average rev-vdW-DF2 put the 7 from the gas 0.56 eV (77%) too low, the 5 splittings on the surface 0.29 eV (31%) too low and the 3 recombinations 0.28 eV (22%) too high. In rev-vdW-DF2, 29 differences between them of over 0.2 eV (0.87 on average) were 58% off, and 86% had the right sign. So rev-vdW-DF2 missed our pass mark (0.2 eV and 25%, with differences under 50% off and 85% right in sign). RPBE met it. Trends between faces are barely tested. No measured case had a halogen, a precursor or a large ligand, or was on Mo or a silicide.", "In all 26 whole reactions that were checked against tabulated enthalpies (of metal halides, carbonyls and RuO₄), all four methods put the way from the gaseous precursor to the film too far uphill, by a mean 1.6 to 1.9 eV a molecule (47% to 57% of the mean size). Their spread doesn't show this error, and how it's shared among the steps is unknown.", "A random 162 steps were searched again on PET-MAD alone, about three times as hard and from another seed. In rev-vdW-DF2 its top was over 0.1 eV lower (about 14% of a typical barrier) in 24, and that much higher in 11. Only 10 of the lower ones were converged saddles that lead to the products, and those were at most 0.5 eV lower.", "As a test of the program alone, VASP made r²SCAN+rVV10 single points on the same structures for 1099 steps of smaller fragments without spin. Its barriers differed from our DFT code's by a mean 0.004 eV (0.6% of their mean size), and by at most 0.03."], "outcome": "The top is a saddle that was converged on DFT's forces, with a negative curvature along its mode. DFT relaxations from its two sides gave the structures before and after it. Those could stop at 0.05 eV/Å, so either may be a shelf and no true minimum.", "top_above_the_reactants_eV": {"rev-vdW-DF2": 2.02, "r²SCAN+rVV10": 2.05, "optB88-vdW": 2.09, "RPBE": 2.42, "range": "0.40 eV, 19% of their mean size (0.07 eV without RPBE)"}, "top_above_the_free_molecule_eV": {"rev-vdW-DF2": -2.1, "r²SCAN+rVV10": -2.23, "optB88-vdW": -2.27, "RPBE": 0.08, "range": "2.35 eV, 141% of their mean size (0.17 eV without RPBE)", "signs": "differ, but only by RPBE's"}, "reaction_energy_eV": {"rev-vdW-DF2": 0.24, "r²SCAN+rVV10": 0.04, "optB88-vdW": 0.25, "RPBE": 0.64, "range": "0.60 eV, 205% of their mean size (0.21 eV without RPBE)", "signs": "agree"}, "rates": {"about": "By transition-state theory, at kT/h over the highest in free energy of the top and the two sides, with no tunnelling, diffusion or count of equivalent paths. Where two fragments meet, a constant is per site, and is to be multiplied by both coverages. The adsorbate's atoms vibrate harmonically on a rigid slab, with imaginary modes and those under 50 cm⁻¹ raised to that, which understates the entropy of what is loosely bound.", "°C": [200, 300, 400], "forward": {"rev-vdW-DF2_zero_point_change_to_the_top_eV": -0.2, "rev-vdW-DF2_prefactor_over_the_top_at_300_°C_per_s": "5.8e+11", "log10_rate_constant_per_s": {"rev-vdW-DF2": [-7.7, -4.2, -1.8], "r²SCAN+rVV10": [-8.0, -4.5, -2.0], "optB88-vdW": [-8.4, -4.9, -2.3], "RPBE": [-12.0, -7.8, -4.8], "range": [4.3, 3.6, 3.0], "range_without_RPBE": [0.7, 0.7, 0.5]}}, "backward": {"rev-vdW-DF2_zero_point_change_to_the_top_eV": -0.07, "rev-vdW-DF2_prefactor_over_the_top_at_300_°C_per_s": "2.3e+13", "log10_rate_constant_per_s": {"rev-vdW-DF2": [-5.0, -1.7, 0.6], "r²SCAN+rVV10": [-7.4, -3.7, -1.1], "optB88-vdW": [-5.5, -2.2, 0.2], "RPBE": [-5.0, -1.7, 0.6], "range": [2.4, 2.0, 1.7], "range_without_RPBE": [2.4, 2.0, 1.7]}}, "from_the_gas": {"about": "Of an ideal gas that is trapped at every collision, and then either leaves or takes this step, on 15 sites a nm².", "collisions_per_site_and_s_at_10_Pa": [4900.0, 4500.0, 4100.0], "log10_chance_per_collision": {"rev-vdW-DF2": [0.0, 0.0, 0.0], "r²SCAN+rVV10": [0.0, 0.0, 0.0], "optB88-vdW": [0.0, 0.0, 0.0], "RPBE": [-5.9, -5.9, -5.8], "range": [5.9, 5.9, 5.8], "range_without_RPBE": [0.0, 0.0, 0.0]}}}, "in_rev-vdW-DF2": {"apart": {"Cu(dmap)2*": "Cu to 2 Al and 1 Cu; O to 1 Al; O to 1 Al and 1 Cu", "Cu(CH3N(CH2)CH2CH(CH3)O)(dmap)*": "Cu to 2 Al and 1 Cu; C to 1 Al; O to 1 Al; O to 1 Al and 1 Cu", "H*": "H to 1 Al and 1 Cu"}, "along_the_path": {"before": {"eV_against_the_top_on_the_structures_mesh": -1.9, "parting_C13–H14_Å": 1.1, "bonded": "Cu to 2 Al and 1 Cu; O to 1 Al and 1 Cu; O to 1 Al"}, "top": {"eV_against_the_top_on_the_structures_mesh": 0.0, "parting_C13–H14_Å": 1.6, "bonded": "Cu to 2 Al and 1 Cu; O to 1 Al and 1 Cu; H to 1 Al and 1 Cu; O to 1 Al"}, "after": {"eV_against_the_top_on_the_structures_mesh": -0.99, "parting_C13–H14_Å": 2.76, "bonded": "Cu to 2 Al and 1 Cu; O to 1 Al and 1 Cu; C to 1 Al; H to 1 Al and 1 Cu; O to 1 Al"}}, "at_the_top": {"bonds_to_the_slab_Å": {"Cu1–Cu(s)": [2.35], "Cu1–Al(s)": [2.64, 2.7], "O8–Al(s)": [1.78], "O8–Cu(s)": [2.21], "H14–Cu(s)": [1.74], "H14–Al(s)": [1.8], "O27–Al(s)": [1.79]}, "own_bonds_Å": {"C2–C6": 1.52, "C6–O8": 1.44, "C6–C9": 1.54, "Cu1–N12": 2.11, "C9–N12": 1.49, "N12–C13": 1.48, "N12–C17": 1.48, "C21–C25": 1.52, "C25–O27": 1.43, "C25–C28": 1.53, "Cu1–N31": 2.2, "C28–N31": 1.48, "N31–C32": 1.47, "N31–C36": 1.47}, "bader_charge_e": -1.99, "bader_charges_e": {"Cu1": 0.21, "C2": 0.02, "C6": 0.51, "O8": -1.33, "C9": 0.28, "N12": -0.94, "C13": 0.03, "C17": 0.3, "C21": 0.02, "C25": 0.51, "O27": -1.32, "C28": 0.31, "N31": -0.94, "C32": 0.29, "C36": 0.32}, "work_function_eV": {"clean": 4.58, "with_it": 3.42}, "d_band_centre_of_the_bonded_atoms_when_clean_eV": -3.3, "largest_move_of_a_slab_atom_Å": 0.69, "wavenumbers_cm-1": "905i 42 56 63 66 76 89 106 114 137 147 150 159 163 168 186 191 219 224 235 239 263 271 276 288 305 329 336 348 384 409 414 450 459 462 512 512 541 572 584 772 822 829 849 860 882 904 913 930 955 1002 1007 1014 1038 1047 1069 1070 1083 1093 1104 1117 1118 1151 1163 1173 1232 1239 1252 1258 1284 1297 1304 1337 1344 1346 1351 1355 1359 1381 1383 1408 1413 1419 1421 1427 1428 1429 1433 1438 1439 1442 1448 1452 1457 2835 2852 2860 2868 2872 2876 2885 2891 2927 2928 2933 2980 2983 2984 2995 2997 3000 3004 3012 3019 3021 3042 3055", "structure_Å": "Cu1 0.00 0.00 1.72; C2 1.25 -4.50 2.99; H3 1.67 -4.46 4.00; H4 2.03 -4.88 2.31; H5 0.40 -5.20 2.98; C6 0.80 -3.11 2.55; H7 0.07 -2.72 3.29; O8 0.10 -3.21 1.30; C9 1.98 -2.13 2.45; H10 2.36 -2.13 1.41; H11 2.82 -2.47 3.08; N12 1.64 -0.74 2.82; C13 2.58 0.23 2.22; H14 3.05 0.97 0.87; H15 2.47 1.20 2.72; H16 3.63 -0.13 2.31; C17 1.72 -0.63 4.30; H18 2.76 -0.82 4.63; H19 1.06 -1.37 4.77; H20 1.43 0.38 4.62; C21 0.11 3.99 3.52; H22 1.09 3.57 3.83; H23 0.30 4.83 2.84; H24 -0.40 4.38 4.42; C25 -0.72 2.92 2.83; H26 -1.66 3.39 2.47; O27 -0.02 2.36 1.72; C28 -1.08 1.79 3.81; H29 -0.18 1.51 4.38; H30 -1.83 2.16 4.53; N31 -1.58 0.57 3.14; C32 -2.85 0.86 2.45; H33 -3.60 1.28 3.15; H34 -2.69 1.57 1.62; H35 -3.25 -0.07 2.02; C36 -1.84 -0.48 4.13; H37 -2.65 -0.18 4.83; H38 -0.94 -0.68 4.72; H39 -2.15 -1.40 3.62; Al(s) 1.80 0.36 -0.26; Cu(s) -0.77 0.25 -0.48; Al(s) -0.10 -2.00 0.00; Cu(s) -0.05 -4.77 -0.26; Cu(s) 4.02 1.81 -0.30; Al(s) -0.28 2.88 0.03"}}, "notes": ["Whatever has over nine atoms other than H is in a wider cell than the rest. Each energy is taken against its own cell's clean slab."], "doubts": ["Some of these results are doubtful; see the notes after them."], "notes_on_the_results": {"doubts": ["Cu(CH3N(CH2)CH2CH(CH3)O)(dmap)* moves an atom of the slab by 0.8 Å, so it doesn't simply lie on the face as that was cut.", "On PET-MAD the molecule broke as it landed in 27 of 112 tries, so it probably also has a faster way to split than this one."]}, "run_times": ["a search for a fragment's poses with the learned potential PET-MAD (135 atoms): 2,232 s on 16 vCPUs (Intel Xeon).", "a search for a step's saddles with the learned potential PET-MAD (135 atoms): 3,672 s on 16 vCPUs (Intel Xeon).", "rev-vdW-DF2 search for a saddle and its ends in our DFT code, with the learned potential PET-MAD choosing the steps, 2 runs (135 atoms): 1,920 to 2,082 s each on 16 vCPUs (AMD EPYC).", "rev-vdW-DF2 relaxation of a slab in our DFT code (96 atoms): 142 s on 16 vCPUs (Intel Xeon).", "rev-vdW-DF2 single point on a slab in our DFT code, with a search for lower electronic states, 3 runs (96 to 135 atoms): 40 to 326 s each on 16 vCPUs (Intel Xeon).", "r²SCAN+rVV10 single point on a slab in our DFT code, with a search for lower electronic states, 2 runs (96 to 135 atoms): 136 to 175 s each on 16 vCPUs (AMD EPYC, Intel Xeon).", "optB88-vdW single point on a slab in our DFT code, with a search for lower electronic states, 2 runs (96 to 135 atoms): 31 to 165 s each on 16 vCPUs (AMD EPYC, Intel Xeon).", "RPBE single point on a slab in our DFT code, with a search for lower electronic states, 2 runs (96 to 135 atoms): 27 to 37 s each on 16 vCPUs (AMD EPYC).", "searches for saddles and their ends with a learned potential, and not DFT (135 atoms): 21 s on one shared H100.", "rev-vdW-DF2 force constants of an adsorbate by finite differences in our DFT code, 7 runs (135 atoms): 832 to 2,458 s each on 16 vCPUs (AMD EPYC, Intel Xeon)."]}